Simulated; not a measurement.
{"formula": "HfO2", "space_group": "P4_2/nmc", "property": "surface energy and band edges", "of": {"face": "(1 0 0)", "termination": "HfO2, with HfO2 at 1.79 Å beneath it as cut"}, "method": {"name": "r²SCAN on a slab, with HSE06 for the band edges that are marked so", "program": "dft", "known_error": "In our tests on ten faces, ionisation energies were on average 0.4 eV off in HSE06 and 0.8 in r²SCAN, and up to 1.1 and 1.7 too low (MgO), and seven faces' affinities 0.3 and 0.4 eV off on average, and up to 0.9 and 1.2; the surface energy is untested."}, "notes": ["The band edges are the crystal's own, and leave out the face's states in the gap.", "The cut breaks 21.5 Hf–O (2.06 to 2.39 Å) bonds per nm², for the two new faces together.", "The slab is bare and stoichiometric. A learned potential (PET-OMat) chose its cut and starting positions, from which r²SCAN relaxed it, with its middle held. A reconstruction may have been missed.", "The values leave out spin–orbit coupling.", "The remaining notes are on the crystal's structure and ground state.", "The gap in r²SCAN is typically 20 to 30% too narrow, by our tests."], "caution": "Some of these results are doubtful; see the notes after them.", "values": {"surface_energy_J_per_m2": 1.47, "ionisation_energy_eV": 6.02, "electron_affinity_eV": 0.76, "ionisation_energy_hse06_eV": 6.64, "electron_affinity_hse06_eV": 0.28, "gap_at_face_eV": 4.28, "filled_surface_states_above_valence_top_eV": 0.18, "empty_surface_states_below_conduction_bottom_eV": 0.82, "tensile_surface_stress_averaged_over_directions_N_per_m": 3.0, "outer_atoms_move_out_from_slab_middle_A": {"Hf": -0.17, "O": 0.16}}, "measured": ["Measured on HfO2 (phase not stated): electron affinity 2.7 eV.", "Measured on HfO2 (phase not stated): electron affinity 2.5 eV."], "structure": {"origin_choice": 2, "cell": {"a": 3.577, "c": 5.202}, "sites": [["Hf", "2a", 0.75, 0.25, 0.75], ["O", "4d", 0.25, 0.25, 0.0539]], "relaxed_in": "r²SCAN", "starting_structure": "a calculated one from the Materials Project", "slab": {"atoms": 36, "thickness_A": 21.5, "surface_cell": {"a": 3.58, "b": 5.2, "gamma": 90.0}}}, "ground_state": {"method": "r²SCAN", "program": "dft", "energy_above_hull_meV_per_atom": 48, "magnetic_order": "none"}, "notes_on_the_results": {"notes": ["Relaxing moves O atoms by up to 1.1 Å, so the values are of a face that has rearranged, and may no longer end as it was cut.", "The surface energy isn't converged with thickness: a thinner slab gives 1.71 J/m².", "The gap at the face isn't converged with thickness: a thinner slab's is at most 3.96 eV.", "The surface stress isn't converged with thickness: a thinner slab gives 4.4 N/m.", "Another cut of this face gives 1.48 J/m².", "The remaining notes are on the crystal's structure and ground state.", "The crystal lies 48 meV per atom above another structure of this formula, a measured one (COD 1528988) in space group P2_1/c."]}, "run_times": {"this_property": ["The learned potential PET-OMat, screening and relaxations of candidate slabs, 3 runs (at most 128 atoms): from 65 s (1 face) to 6.9 min (12 faces) on 16 vCPUs, summing to 9.8 min.", "r²SCAN relaxation in a fixed cell, 8 runs (cell with vacuum): from 24 s (24 atoms, 20 k-points, 5 steps) to 14 min (72 atoms, 10 k-points, 12 steps) on 16 vCPUs, summing to 41 min.", "r²SCAN single point, 11 runs: from 5 s (6 atoms, 180 k-points) to 2.3 min (60 atoms, 4 k-points, cell with vacuum) on 4 vCPUs, summing to 7.6 min.", "r²SCAN single point, 5 runs (cell with vacuum): from 13 s (24 atoms, 36 k-points) to 2.0 min (84 atoms, 12 k-points) on 16 vCPUs, summing to 4.9 min.", "r²SCAN single point with band energies, 4 runs (cell with vacuum): from 32 s (36 atoms, 24 k-points, bands at 37 k-points) to 7.5 min (72 atoms, 12 k-points, bands at 23 k-points) on 16 vCPUs (AMD EPYC), summing to 14 min.", "r²SCAN single point with band energies, 2 runs (6 atoms, bands at 1 k-point): 1 s (108 k-points) and 3 s (72 k-points) on 4 vCPUs.", "HSE06 single point with band energies (6 atoms, 72 k-points, bands at 3 k-points): 8 s on 16 vCPUs (AMD EPYC).", "HSE06 single point, 4 runs (cell with vacuum): from 78 s (24 atoms, 12 k-points) to 71 min (60 atoms, 4 k-points) on 16 vCPUs, summing to 2.0 h.", "Together these used 51 vCPU-hours.", "These runs were for 4 cuts of its faces together."]}}